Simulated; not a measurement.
{"formula": "Ag2S3", "space_group": "Fdd2", "property": "point defect", "of": {"defect": "S vacancy", "site": ["S", "16b", 0.1077, 0.0624, 0.0461]}, "method": {"name": "r²SCAN+rVV10 supercell at one k-point, searched from several starting structures in PBEsol, corrected for its size, and set against HSE06's band edges", "program": "VASP 6.6.1, with our DFT code for the band edges and the permittivity, and pydefect 0.10.1 for the correction", "known_error": "Seven anion vacancies' levels were 0.6 eV from measured ones on average; formation energies were 0.5 eV off for Schottky and Frenkel pairs, nearly all in halides, and a like calculation of neutral oxygen vacancies was 0.8 eV off."}, "notes": ["Charges from +2 to −2 were calculated, in a supercell of 50 atoms whose images lie 10.3 Å apart. There, at one mean-value k-point, away from Γ, VASP relaxed 13 defect structures with PBEsol, and then, with r²SCAN+rVV10, the best at each charge that the defect held. A relaxation stops, often at its first step in the second functional, once it is predicted to gain under 4 meV more in the first or 8 meV in the second, and that gain is counted. One that runs out of steps may have up to 50 meV left. The size correction (after Kumagai and Oba) uses a static permittivity of 8.5 to 12.4 by axis. Of two sites it is on the one that is lowest at a charge of 0, by 0.02 eV in PBEsol. Its other charges were started only there, and on another site its levels may differ.", "The remaining notes are on the crystal's structure and ground state.", "r²SCAN+rVV10 puts Cu's and Ag's filled d levels too high, so such a compound's gap is typically 0.6 to 1.1 eV too narrow, and can close."], "caution": "Some of these results are doubtful; see the notes after them.", "structure": {"cell": {"a": 12.162, "b": 16.744, "c": 4.385}, "sites": [["Ag", "16b", 0.049, 0.2071, 0], ["S", "8a", 0, 0, 0.3305], ["S", "16b", 0.1077, 0.0624, 0.0461]], "relaxed_in": "r²SCAN+rVV10", "starting_structure": "a calculated one from the Alexandria database"}, "values": {"stable_charges": null, "transition_levels": null, "formation_energy_with_fermi_level_at_valence_band_top_eV": null, "formation_energy_with_fermi_level_in_mid_gap_eV": null}, "ground_state": {"method": "r²SCAN+rVV10", "program": "our DFT code", "energy_above_hull_meV_per_atom": 113, "magnetic_order": "none"}, "notes_on_the_results": {"notes": ["The band edges are HSE06's, by our DFT code, 1.7 eV apart. Aligned by the mean electrostatic potential, HSE06's valence-band top lies 0.42 eV below r²SCAN+rVV10's, and its conduction-band bottom 0.32 eV above r²SCAN+rVV10's, whose gap is 0.97 eV with the supercell's settings. Unless it is said below, a deep level stays put while those edges move, so its depth changes by that edge's shift.", "The defect's levels aren't settled, since at a charge of +2 and 0 the whole cell rearranged. Started from the same rearrangement, the perfect supercell gains nothing that matters in PBEsol, so the rearrangement is the defect's own, and reaches too far for this cell.", "The study goes on without counting those runs of the defect, so none of the numbers below is settled. That leaves no calculated state at a charge of +2 and 0, though one there may be stable. It may lie far lower, so any formation energy below may be far too high, and any charge beyond those that were calculated is a guess. As the Fermi level rises through the gap, the defect's charge goes from 0 to −1, then −2. (0/−1) isn't settled: at a charge of 0, a state that holds its hole may be missing. (−1/−2) lies 0.55 eV above the valence-band top and 1.16 eV below the conduction-band bottom. It isn't known whether the defect can turn positive.", "At a charge of −1, with one unpaired electron and 38% of the atoms' spin on two S, one S atom nearby moves 1.8 Å, into the empty site (so that the vacancy is then on that atom's site), and then has 4 Ag at 2.41 to 2.59 Å. At a charge of −2, one S atom nearby moves 1.5 Å, to lie between two empty sites, and then has 4 Ag at 2.37 to 2.57 Å.", "Formation energy, not settled: −0.15 eV with the Fermi level in mid-gap (0.94 eV or less at the valence-band top and −1.86 eV at the conduction-band bottom), under the conditions of growth that favour the defect most, with a chemical potential, counted from the element at 0 K, of −0.08 eV for S, in equilibrium with solid AgS₂ (structure by analogy) and solid Ag₂S from the Materials Project. Where the energy is below zero, the defect would form until it had moved the Fermi level. These energies put the crystal 113 meV per atom above its competing phases of other formulas, so it is taken as level with them, which narrows the chemical potentials' range or fixes them.", "At a charge of −1 the defect can capture an electron from the conduction-band bottom, which frees 1.16 eV. Its luminescence isn't settled, since its levels aren't, so these numbers are only for information. The atoms then move, by 18.0 amu^½ Å in mass-weighted distance, and give 0.31 eV to phonons, so the emission peaks at 0.85 eV. Of that relaxation, 0.14 eV is the correction for the cell's size, mostly for the ions' polarisation beyond it. The motion and its forces are only those within the cell. By the forces that set off that motion, the phonons' mean energy is 14 meV, and so the Huang–Rhys factor is 22. That makes the band 0.15 eV wide at half its height in the cold, and 0.30 eV at 300 K. The two states' parabolas cross 0.59 eV up, which is the classical barrier to capture without light. Any error in HSE06's gap passes into these energies.", "At a charge of +2 and −2 at least one starting structure didn't settle, or rearranged the whole cell, and is left out.", "These further numbers aren't settled. A state at a charge of 0 isn't counted, since the whole cell rearranged. If it is counted, then by r²SCAN+rVV10's own states, at 0, −1 and −2, (0/−1) lies 0.55 eV above the valence-band top.", "At a charge of −1 the vacancy has moved from the site that is named to a neighbouring one, which may be of another kind. Only the nearest neighbours are listed, so longer bonds may be left out."]}, "run_times": {"this_property": ["Our DFT code, r²SCAN single point, 2 runs (10 atoms): 8 s (48 k-points) and 15 s (180 k-points) on 4 vCPUs (AMD EPYC).", "Our DFT code, r²SCAN single point with band energies, 5 runs (10 atoms): from 8 s (48 k-points, bands at 17 k-points) to 19 s (48 k-points, bands at 60 k-points) on 4 vCPUs, summing to 60 s.", "Our DFT code, HSE06 single point with band energies (10 atoms, 81 k-points, bands at 4 k-points): 1.8 min on 16 vCPUs (AMD EPYC).", "Our DFT code, r²SCAN DFPT Γ-point phonons, permittivity and Born charges with their ground state (10 atoms, 160 k-points, further k-points of its own for the field's response): 4.3 min on 4 vCPUs (Intel Xeon 6975P-C).", "pydefect, finite-size charge corrections, 14 runs: 2 to 3 s each on 4 vCPUs (AMD EPYC), summing to 37 s.", "Its runs, timed or not, include those on the perfect crystal, and any on an element, but not those behind its hull of competing phases."]}}